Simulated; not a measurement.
{"formula": "AgCoPaO4", "space_group": "Imma", "property": "a calculation that gave no result", "of": {"calculation": "a search for hops in a learned potential", "settings": {"ion": "Ag", "by": "interstitial"}}, "method": {"name": "a search for hops in a learned potential, for the crystal as relaxed in r²SCAN+U (U = 2.3 eV on Co)", "program": "UPET 0.3.1, and the DFT code"}, "notes": ["The remaining notes are on the crystal's structure and ground state.", "Few compounds of Pa have been made, so a missing competing phase is likelier than usual.", "In our tests on oxides, the gap in r²SCAN with a U missed measured ones by 0.5 eV on average, and was about as often too wide as too narrow.", "r²SCAN+U can choose the wrong magnetic order, or give one to a crystal that really has none."], "structure": {"cell": {"a": 6.079, "b": 7.135, "c": 9.083}, "sites": [["Ag", "4e", 0, 0.25, 0.6742], ["Co", "4c", 0.25, 0.25, 0.25], ["Pa", "4a", 0, 0, 0], ["O", "8h", 0, 0.0475, 0.2323], ["O", "8i", 0.2186, 0.25, 0.0074]], "relaxed_in": "r²SCAN+U (U = 2.3 eV on Co)", "starting_structure": "a calculated one from the Alexandria database"}, "ground_state": {"method": "r²SCAN+U", "program": "dft", "energy_above_hull_meV_per_atom": 156, "magnetic_order": "antiferromagnetic"}, "notes_on_the_results": {"notes": ["No barrier is given for interstitial Ag in all three directions, since the search in the learned potential failed to reach the saddle of a hop that may decide the barrier. So DFT had no sound path to calculate. The search ran in the learned potential PET-OMat, in a supercell of 56 atoms that repeats every 9.4 Å, with the crystal's lattice held. The interstitial and its saddles were then relaxed again in a cell of 280 atoms (16.8 Å), whose energies are given. The potential has no notion of charge. The interstitial can rest in several forms. Form A is a pair of Ag atoms 2.81 Å apart that share one Ag site. Form B, which is 0.05 eV higher, is at (0.50, 0.00, 0.00), with 6 O at 2.42 to 2.50 Å and 2 Pa at 3.18 to 3.22 Å. Energies are counted from the interstitial's lowest form. The interstitial's lowest hops are one from form A to form B, of 1.84 Å, with its saddle at 0.06 eV; one from form A to form B, in which 3 atoms move together, by 4.59, 2.88 and 1.84 Å, at 0.52 eV; one from form A to form A, in which 3 atoms move together, by 4.88, 1.89 and 1.84 Å, at 0.53 eV; one from form A to form A, in which 4 atoms move together, by 4.25, 2.93, 1.89 and 1.84 Å, at 0.62 eV; one from form A to form B, in which 3 atoms move together, by 4.26, 2.38 and 1.84 Å, at 0.62 eV. Of 28 candidate hops, 20 were followed to a saddle, and 15 of those proved to be several hops in a row. As the potential relaxes them, without DFT, the hops that it followed to a saddle cross the crystal in all three directions at 0.52 eV, which is at best an upper limit. That figure doesn't count as a value. Halfway along, and roughly relaxed by the potential in the smaller cell, one hop whose saddle wasn't reached lies at 0.26 eV. The search broke down there, so that is no result. Every barrier, place, length and energy here, but the perfect crystal's, comes from structures that the learned potential relaxed and DFT didn't. Fixed settings of the search for hops, unless a run says otherwise: BFGS relaxes the defect's forms to 0.015 eV/Å or for 150 steps, whichever comes first. A band starts with 5 to 9 images between its ends, and has springs of 1 eV/Å² and the improved tangent. FIRE moves it to 0.3 eV/Å or for 25 steps, and then, with its top image climbing and looser limits for the others, to 0.04 eV/Å or for 80 steps. A band that passes a resting place is split there. A top image that hasn't settled is then moved on its own, by BFGS. A hop is given up if its ends relax to other places, if over 0.12 eV/Å is left on its top image, or if an atom jumps over 2.2 Å between images. In a larger cell BFGS relaxes each form and saddle to 0.01 eV/Å or for 110 steps, with a saddle kept from moving along its band. Any band still running 120 minutes into the search is stopped, and so is any relaxation at 180 minutes. In the supercell the potential has 0.10 eV for the saddle that limits its own easiest path, and on the same structures, with no atom moved, a second potential, MACE-MPA-0, has 0.01 eV.", "In hindsight, the atoms don't move in step in the hops whose moves are 4.59, 2.88 and 1.84 Å; and 4.25, 2.93, 1.89 and 1.84 Å, though they're said to move together. At the top of each path, at least one of them has under a third of the fastest one's pace, for the length of its move."]}, "run_times": {"this_calculation": ["The learned potential PET-OMat, relaxations and nudged elastic bands for an interstitial's hops (57 atoms, at least 20 paths, minima and saddles relaxed again with 281 atoms): 24 min on 16 vCPUs (AMD EPYC)."]}}